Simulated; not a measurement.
{"formula": "CuMn5(PO4)6", "space_group": "P1", "property": "band gap", "method": {"name": "HSE06, without phonons or spin–orbit coupling", "program": "dft", "known_error": "In our tests on 44 magnetic insulators of 3d metals, HSE06 missed the measured gap, mostly an edge of absorption, by 0.7 eV on average, and was usually too wide."}, "notes": ["The least direct gap is taken within one spin.", "HSE06's band edges were sought on its k-mesh, at points where the ground state's bands lie at or near their edges, and where its own levels pointed to a narrower gap. So a place that symmetry doesn't fix is usually taken from those bands, and is only rough.", "HSE06 can hold up moments and open a false gap in a compound that is really a metal, as many with one d electron or a mixed valence are.", "Coordinates of k are in the reciprocal axes of the conventional cell.", "The remaining notes are on the crystal's structure and ground state.", "r²SCAN binds monovalent Cu in oxides too weakly against divalent Cu and the metal, by about 0.1 eV for each Cu atom in our test against measurement. So it makes Cu₂O unstable against CuO and Cu, though the real one is stable.", "r²SCAN+U can choose the wrong magnetic order, or give one to a crystal that really has none.", "With a U, an order of the d orbitals can distort a crystal far more than it really does."], "caution": "The crystal's structure or ground state is in some doubt; see the notes after the results.", "structure": {"cell": {"a": 8.377, "b": 8.412, "c": 8.44, "alpha": 60.36, "beta": 60.54, "gamma": 89.83}, "sites": [["Cu", "1a", 0, 0, 0], ["Mn", "1a", 0.0688, 0.3552, 0.2878], ["Mn", "1a", 0.1413, 0.7134, 0.5745], ["Mn", "1a", 0.5001, 0.4992, 0.0031], ["Mn", "1a", 0.5732, 0.8577, 0.2832], ["Mn", "1a", 0.6382, 0.2098, 0.5812], ["P", "1a", 0.3156, 0.8096, 0.0871], ["P", "1a", 0.3168, 0.3954, 0.7915], ["P", "1a", 0.3177, 0.1066, 0.4983], ["P", "1a", 0.8147, 0.8906, 0.5056], ["P", "1a", 0.8203, 0.3186, 0.7891], ["P", "1a", 0.8268, 0.6099, 0.0701], ["O", "1a", 0.004, 0.4804, 0.663], ["O", "1a", 0.0044, 0.8596, 0.4763], ["O", "1a", 0.008, 0.6732, 0.8476], ["O", "1a", 0.1288, 0.8328, 0.1089], ["O", "1a", 0.1316, 0.065, 0.7009], ["O", "1a", 0.1317, 0.2344, 0.9321], ["O", "1a", 0.3107, 0.6077, 0.1227], ["O", "1a", 0.3143, 0.429, 0.9588], ["O", "1a", 0.3145, 0.2695, 0.3002], ["O", "1a", 0.3241, 0.7903, 0.2773], ["O", "1a", 0.327, 0.5923, 0.6117], ["O", "1a", 0.3296, 0.934, 0.4725], ["O", "1a", 0.5001, 0.9658, 0.8825], ["O", "1a", 0.5017, 0.3644, 0.6592], ["O", "1a", 0.5026, 0.1592, 0.4778], ["O", "1a", 0.6347, 0.3613, 0.9012], ["O", "1a", 0.6347, 0.7351, 0.7311], ["O", "1a", 0.6395, 0.5317, 0.1042], ["O", "1a", 0.7935, 0.8961, 0.3323], ["O", "1a", 0.8005, 0.7799, 0.0945], ["O", "1a", 0.8019, 0.1272, 0.9765], ["O", "1a", 0.829, 0.0899, 0.4719], ["O", "1a", 0.8344, 0.297, 0.6115], ["O", "1a", 0.8521, 0.454, 0.2444]], "relaxed_in": "r²SCAN+U (U = 1.7 eV on Mn)", "starting_structure": "a calculated one from the Materials Project"}, "values": {"band_gap_eV": 0.81, "gap_type": "indirect", "valence_top_at": "zone-boundary point k = (0.5, 0, 0)", "conduction_bottom_at": "Γ", "least_direct_gap_eV": 0.95, "least_direct_gap_at": "near k = (0.33, 0.33, 0.33)", "sizes_of_the_largest_moments_within_atomic_spheres_μB": {"Mn": 4.26, "Cu": 1.17}}, "ground_state": {"method": "r²SCAN+U", "program": "dft", "energy_above_hull_meV_per_atom": 68, "band_gap_eV": 0.0, "magnetic_order": "ferrimagnetic", "kind_of_order_is_decided_in_this_method": false}, "notes_on_the_results": {"notes": ["Both edges belong to the majority spin.", "The structure was relaxed as a metal's, since r²SCAN+U leaves it no gap.", "The remaining notes are on the crystal's structure and ground state.", "The crystal's relaxation began in space group R3 with 36 atoms in the primitive cell, and didn't keep that symmetry.", "The magnetic order is undecided, since the lowest states are too close to rank with confidence.", "The crystal comes out as a metal with its U, which suits insulators: a U favours moments, and an order of charges or orbitals that would open a gap can be missed."]}, "run_times": {"this_property": ["HSE06 single point with band energies, 3 runs (36 atoms, 3×3×3 k-mesh, spin-polarised): from 2.0 min (bands at 9 k-points) to 2.5 min (bands at 14 k-points) on 32 vCPUs (AMD EPYC), summing to 6.7 min.", "PBEsol+U single point, 6 runs (36 atoms, 8 k-points, spin-polarised): 23 to 29 s each on 4 vCPUs (AMD EPYC), summing to 2.7 min.", "PBEsol+U search for the lowest filling of the orbitals (36 atoms, 8 k-points, spin-polarised, light settings): 40 s on 4 vCPUs (AMD EPYC).", "Together these used 3.8 vCPU-hours."]}}